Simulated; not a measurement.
{"formula": "Gd7O12", "space_group": "R-3", "property": "vacancy", "of": {"defect": "Gd vacancy", "site": ["Gd", "3a", 0, 0, 0], "charge": 0}, "method": {"name": "r²SCAN supercell, relaxed in a fixed cell", "program": "dft", "known_error": "In 25 pure metals the vacancy's energy was 0.3 eV from the measured one on average and up to 1.1 eV off; no alloy or metallic compound was checked, and of magnetic compounds only two oxides, whose O vacancies were 0.3 and 0.9 eV too high."}, "notes": ["It is in a ferromagnetic supercell of 57 atoms that repeats every 9.4 Å.", "In the compound the chemical potential of Gd is at most its element's, and wherever it is lower, the vacancy costs less by as much.", "An element's sites are numbered in the order in which the structure lists them.", "The remaining notes are on the crystal's structure and ground state.", "Without a U, r²SCAN can turn an insulating oxide or halide with moments into a metal.", "r²SCAN can choose the wrong magnetic order in a metal."], "values": {"formation_energy_with_its_atom_put_in_its_element_eV": 11.81, "the_same_with_no_atom_moved_eV": 13.58, "element_as": "ferromagnetic hcp Gd (space group P6_3/mmc)", "change_of_net_moment_muB": -8.0}, "structure": {"cell": {"a": 10.128, "c": 9.418}, "sites": [["Gd", "3a", 0, 0, 0], ["Gd", "18f", 0.0475, 0.2581, 0.6507], ["O", "18f", 0.0373, 0.2206, 0.3987], ["O", "18f", 0.0457, 0.2161, 0.8921]], "relaxed_in": "r²SCAN", "starting_structure": "a guess, made by putting other elements into another crystal's structure, and relaxing or resizing it with learned potentials"}, "ground_state": {"method": "r²SCAN", "program": "dft", "energy_above_hull_meV_per_atom": 99, "magnetic_order": "ferromagnetic"}, "notes_on_the_results": {"notes": ["Of the sites that DFT relaxed, the cheapest is Gd1.", "Relaxing moves the nearest atoms: 6 O by between 0.83 Å inwards and 0.14 Å outwards. That counts only the distance from the site, and the whole move is up to 1.35 Å. The distances that shorten by 0.4 Å or more, to under 3.6 Å, are 1 O–O from 2.85 to 1.26 Å, 1 Gd–O from 4.30 to 3.57 Å, 1 O–O from 3.46 to 2.92 Å, 1 O–O from 4.05 to 3.29 Å and 1 O–O from 4.48 to 3.54 Å.", "One Gd lies 6.6 Å away, about as far as the supercell reaches, yet its bond to one O, which is 4.5 Å from the defect, goes from 2.24 to 2.35 Å. So the distortion may be that of the defect and its copies together, and a lone one's may differ. A learned potential (PET-OMat) gave DFT its first guesses. It also pushed the atoms around this vacancy to look for other minima, and the lowest that it reached in that way led DFT to the form that counts. Such a search can miss a still lower one. Also relaxed: Gd2 from a pushed guess, 0.24 eV higher (its largest move is O's 1.73 Å and its shortest new contact is O–O at 1.22 Å); Gd1 from the undistorted crystal, 1.29 eV higher (its largest move is O's 0.18 Å); Gd2 from the undistorted crystal, 2.03 eV higher (its largest move is O's 0.30 Å). That comparison is only on the relaxation's coarser k-points."]}, "run_times": {"this_property": ["The learned potential PET-OMat, relaxations of a supercell with a vacancy (56 atoms, 2 defect positions): 49 s on 16 vCPUs (AMD EPYC).", "r²SCAN relaxation in a fixed cell, 5 runs (3×3×3 k-mesh, spin-polarised): from 87 s (56 atoms, 6 steps) to 9.0 min (57 atoms, 6 steps) on 16 vCPUs (Intel Xeon), summing to 30 min.", "r²SCAN single point, 5 runs (spin-polarised): from 16 s (19 atoms, 81 k-points) to 11 min (56 atoms, 180 k-points) on 16 vCPUs (Intel Xeon), summing to 24 min.", "Together these used 15 vCPU-hours.", "Its runs, timed or not, include those on the perfect crystal, but not any shared ones behind its element's energy."]}}